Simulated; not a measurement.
{"formula": "VNi2PdPt", "space_group": "P2_1/m", "property": "electric field gradients and quadrupole couplings", "method": {"name": "r²SCAN", "program": "our DFT code", "known_error": "These runs use's own PAW data, which differ from the ground state's."}, "notes": ["The gradients are for atoms at rest. Vzz is the tensor's principal value of largest size. A coupling is the size of eQVzz/h, for the isotope's tabulated quadrupole moment Q (Stone, IAEA, INDC(NDS)-0833, 2021). A site's number counts its element's sites in the structure's order.", "Spin–orbit coupling is left out, which can move the gradients at and beside Pt. In our tests it moved some heavy elements' by next to nothing, and Bi's in Bi₂Se₃ by over half.", "We haven't compared a gradient at Pt with measurement, so the known error doesn't cover it."], "caution": "Some of these results are doubtful; see the notes after them.", "structure": {"cell": {"a": 5.885, "b": 3.68, "c": 5.933, "beta": 91.26}, "sites": [["V", "2e", 0.0625, 0.25, 0.3233], ["Ni", "2e", 0.6614, 0.25, 0.5596], ["Ni", "2e", 0.8623, 0.25, 0.9468], ["Pd", "2e", 0.4427, 0.25, 0.157], ["Pt", "2e", 0.2321, 0.25, 0.7255]], "relaxed_in": "r²SCAN", "starting_structure": "a calculated one from the Alexandria database"}, "values": {"sites": {"V": {"Vzz_1e21_V_per_m2": 1.23, "asymmetry": 0.08, "isotope": "51V", "quadrupole_coupling_size_MHz": 1.54, "highest_NQR_line_MHz": 0.33}, "Ni1": {"Vzz_1e21_V_per_m2": 2.96, "asymmetry": 0.66, "isotope": "61Ni", "quadrupole_coupling_size_MHz": 11.6, "highest_NQR_line_MHz": 6.21}, "Ni2": {"Vzz_1e21_V_per_m2": -2.97, "asymmetry": 0.02, "isotope": "61Ni", "quadrupole_coupling_size_MHz": 11.6, "highest_NQR_line_MHz": 5.81}, "Pd": {"Vzz_1e21_V_per_m2": 6.64, "asymmetry": 0.02, "isotope": "105Pd", "quadrupole_coupling_size_MHz": 106, "highest_NQR_line_MHz": 31.8}, "Pt": {"Vzz_1e21_V_per_m2": -6.25, "asymmetry": 0.08, "Vzz_axis": "towards a neighbouring Ni"}}}, "ground_state": {"method": "r²SCAN", "program": "our DFT code", "energy_above_hull_meV_per_atom": 79, "magnetic_order": "none"}, "notes_on_the_results": {"notes": ["By Löwdin's projections in our DFT code, Pt's d orbitals hold 8.93 electrons, and dxy + dx²−y² − (dxz + dyz)/2 − dz² is −0.05, with z along the axis of Vzz. These counts move charge from anions to cations, so they compare only between sites with like neighbours, and to about 0.03 electron. A positive imbalance makes Vzz more positive, but uneven p orbitals, which aren't counted, often outweigh it.", "The gradient at Pd and Pt is what is left of large parts that cancel. In our repeats of gradients over 0.3 × 10²¹ V/m² that passed our other checks, our DFT code's and VASP's sizes differed by over a quarter at 3 of 36 sites of Pd.", "The gradient at Ni1 and Ni2 is less sure than the known error says. In our repeats of gradients over 0.3 × 10²¹ V/m² that passed our other checks, our DFT code's and VASP's sizes differed by over a quarter at 17 of 48 sites of Ni, against 4% of the sites of most other elements.", "At V, Ni1, Ni2 and Pd, a coarser mesh of k-points may change the gradient by up to a quarter, or by 0.04 × 10²¹ V/m² where it is small."]}, "run_times": {"this_property": ["Our DFT code, r²SCAN single point with electric field gradients (10 atoms, 3,000 k-points): 89 s on 16 vCPUs (Intel Xeon).", "Our DFT code, r²SCAN single point with electric field gradients on a coarser k-mesh as a check (10 atoms, 1,408 k-points): 62 s on 4 vCPUs (Intel Xeon).", "Our DFT code, r²SCAN single point (10 atoms, 648 k-points): 42 s on 16 vCPUs (Intel Xeon).", "Together these used 39 vCPU-minutes."]}}